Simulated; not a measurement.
{"series": "Guests put into the same voids of amorphous Ta₄N, in which only the guest changes", "guest": "V", "host": "amorphous Ta₄N", "what": "One extra V atom, put in turn into each cell's roomiest void and the roomiest that lies 4.5 Å or more from that, and the lowest way that was found out of the place in which it comes to rest. That can be the site of a host atom, which it has pushed away. These are single hops, often uphill or with neighbours moving too, and not a path across the film.", "method": "Plane-wave PAW DFT in our DFT code, in neutral cells at the host's own lattice, with a Gaussian smearing of 0.1 eV and no vibrational terms. r²SCAN relaxed the atoms to about 0.025 eV/Å, and ran climbing-image elastic bands to 0.06, at the one k-point (¼, ¼, ¼) and without the program's default test that a top has only one unstable direction. Its energies are single points with a search for lower electronic states, on a shifted 2×2×2 mesh, with a smooth cutoff centred on 510 eV, and are extrapolated to no smearing. PBEsol and RPBE have the same structures, scaled to the host's volume in that functional, with no relaxation or search of their own, so a very low barrier can come out negative. They start from r²SCAN's state, or for a foreign guest from V to Ni afresh, with a moment on it.", "search": "The learned potential PET-MAD-S 1.6 let the guest fall, up to six times, to any lower state that it found within 2 Å or behind a barrier under 0.3 eV. It then pulled it in up to 16 directions until it rested in a well 2 Å or more away, and relaxed up to six of those paths. r²SCAN ran up to four of the lowest. From r²SCAN's start, another learned potential then made bands to up to 32 points around the guest, and r²SCAN ran up to three of the lowest. Where r²SCAN met a lower start, both searches proposed again from there, for up to six rounds in all. r²SCAN's lowest band from the last start that moves the guest 1.8 Å or more is given, with any that ends in a well preferred. In 2 of the voids a like guest's result pointed to a much lower path or site, so its path, or its whole structure with this guest in its place, was tried too, with more rounds from any lower start. ", "definitions": "The solution energy is the cell's with the guest, less the host's and that of an atom of the guest's element. Where the host relaxed to a lower state once the guest was taken out, that state is the reference (host_settled_by_eV). The barrier is the path's top over its start, and the top over the element is the sum of those two. Any settling of the glass along the path counts in its top and end. An element's reference is its crystal, relaxed in each functional: body-centred cubic V. A rate is (kT/h) exp(−barrier/kT), with that prefactor assumed, for a guest that is already at the start. It ignores the hop back, and so is no rate of diffusion. Neighbours lie within 0.45 Å of the sum of the two covalent radii. Charges and volumes are Bader's, and are null where the program warned of unstable basins at or beside the guest, and for Be, whose charges proved erratic. Moments are Hirshfeld's, and in a host that is otherwise no magnet a small one on the cell alone may be an artefact. atoms_near lists those within 3.6 Å of the guest, by their x, y and z from it in Å. band is at the one k-point, and gives each image's distance of the guest from its start in Å, and its energy in eV. Of the other bands, an unfinished one was usually stopped as too high, so its top is no saddle, and one to no well ends under 0.05 eV below its top. band's_warnings are the program's own codes. estimated_change_at_a_relaxed_volume_eV comes from the pressures and the bulk modulus, and isn't included in any value.", "lab_check": "This missed its check. It rests on three loose measurements of Cu's activation energy, with a mark of 25% on average. The last probably includes the energy of solution, and our mean top over the element is 58% under it. We found no value that we could use for amorphous Ta–N, Ta–Si–N, Ti–Si–N, W–N or a carbide. In 32 scored cases in metallic glasses the same barrier was on average 53% off, and too low in all. So these single hops' barriers and rates shouldn't be taken for those of long-range diffusion. No solution energy was checked.", "known_errors": "Sites differ, so in nitrides and carbides a case's mean solution energy has a standard error of about 0.24 eV (34% of its typical size), and its mean barrier one of 0.23 eV (18%). In other hosts those are 0.16 eV (26%) and 0.18 eV (16%). A missed path leaves a barrier too high, and a missed site leaves a solution energy too high and usually its barrier too low. A settling of the glass that no run exposed counts as binding, and leaves a solution energy too low. The later rounds of the search lowered the first round's top by over 0.1 eV in 161 of 791 voids. In 5% of hops the motion across the top is chiefly the host's, so the barrier of the guest's own step may differ. In 15 cases, a search twice as hard from another seed moved 90 solution energies by a mean of 0.24 eV (31% of their mean size): 22 down and 14 up by over 0.1 eV, and at worst by 2.0. It moved 88 barriers by a mean of 0.29 eV (22% of their mean size): 22 down and 24 up by over 0.1 eV, and at worst by 2.5. It moved those 15 cases' mean barriers by a mean of 0.16 eV (12% of their mean size). Going from the one k-point to the mesh moved 1309 barriers of voids and vacancies by a mean of 0.05 eV (5% of their mean size), and a 3×3×3 mesh then moved 16 voids' barriers by a mean of 0.02 eV (1% of their mean size). VASP's r²SCAN, on the same structures, differed from 23 barriers by a mean of 0.005 eV (0.5% of their mean size). The test of a top's order left 13 voids' barriers unchanged, 12 of them in metallic glasses. Three more, in trial cells of nitrides, gave no comparison, as the repeat found a lower start. No larger cell was tried.", "the_host": {"cells": "3 periodic cells with no surface, chosen from four or five for a low energy and no strong Bragg peak, though so small a cell can be partly ordered or demixed. Learned potentials quenched them from the melt (NEP89, under 1 GPa, at about 200 K/ps; PET-MAD-S 1.6 at about 300 K/ps), with springs to keep hot anions from pairing. The learned PET-MAD-S 1.6 annealed each briefly and kept whichever of 650 or more local disturbances, swaps of unlike atoms among them, lowered it, and r²SCAN relaxed it to about zero stress. Such a glass can still settle further, and a deposited film can be more porous, less pure or crystalline.", "atoms_in_a_cell": {"N": 20, "Ta": 80}, "in_r²SCAN_without_spin": {"density_g_cm3": 15.5, "one_cell's_rough_bulk_modulus_GPa": 220, "states_at_the_Fermi_level_per_eV_and_atom": 0.56, "mean_Bader_charges_e": {"N": -1.79, "Ta": 0.45}}}, "over_the_voids": {"solution_energy_eV": {"count": 6, "mean": {"RPBE": -0.29}, "r²SCAN's_range": [-0.88], "r²SCAN's_standard_error": 0.16, "methods'_agreement_beyond_0.05_eV": {"on_each_member's_sign": {"agree": 4, "disagree": 0, "too_close_to_tell": 2}, "on_each_pair's_order": {"agree": 12, "disagree": 1, "too_close_to_tell": 2}}}, "barrier_eV": {"count": 6, "mean": {"r²SCAN": 2.26, "PBEsol": 2.25, "RPBE": 2.14}, "r²SCAN's_range": [3.04], "r²SCAN's_standard_error": 0.18, "methods'_agreement_beyond_0.05_eV": {"on_each_member's_sign": {"agree": 6, "disagree": 0}, "on_each_pair's_order": {"agree": 10, "disagree": 2, "too_close_to_tell": 3}}}, "top_over_the_element_eV": {"count": 6, "mean": {"r²SCAN": 1.9, "PBEsol": 1.89, "RPBE": 1.85}, "r²SCAN's_range": [1.67], "r²SCAN's_standard_error": 0.09, "methods'_agreement_beyond_0.05_eV": {"on_each_member's_sign": {"agree": 6, "disagree": 0}, "on_each_pair's_order": {"agree": 11, "disagree": 2, "too_close_to_tell": 2}}}}, "voids": [{"cell": 1, "solution_energy_eV": {"r²SCAN": -0.84, "PBEsol": -0.85, "RPBE": -0.79}, "barrier_eV": {"r²SCAN": 2.51, "PBEsol": 2.46, "RPBE": 2.43}, "top_over_the_element_eV": {"r²SCAN": 1.67, "PBEsol": 1.61, "RPBE": 1.64}, "end_over_start_eV": {"r²SCAN": 2.42, "PBEsol": 2.4, "RPBE": 2.4}, "log10_of_the_hop's_rate_per_s": {"100 °C": {"r²SCAN": -21.0, "PBEsol": -20.4, "RPBE": -19.9, "spread": 1.1}, "400 °C": {"r²SCAN": -5.6, "PBEsol": -5.3, "RPBE": -5.0, "spread": 0.6}}, "in_r²SCAN": {"start's_distance_from_the_void_Å": 1.0, "at_the_start": {"neighbours": {"N": {"count": 1, "shortest_Å": 2.08, "mean_Å": 2.08}, "Ta": {"count": 12, "shortest_Å": 2.55, "mean_Å": 2.92}}, "charge_e": 0.42, "volume_Å³": 11.9, "moment_μB": 0.0}, "host_atoms_displaced_over_1_Å_at_the_start": {"N": 1}, "rise_in_the_cell's_pressure_on_insertion_GPa": 1.64, "estimated_change_at_a_relaxed_volume_eV": {"solution_energy": -0.06, "barrier": -0.04}, "at_the_top": {"neighbours": {"N": {"count": 2, "shortest_Å": 1.91, "mean_Å": 2.08}, "Ta": {"count": 11, "shortest_Å": 2.39, "mean_Å": 3.01}}, "charge_e": 0.54, "volume_Å³": 12.1, "moment_μB": 0.0}, "moving_most_across_the_top": "Ta, 4.3 Å from the guest", "at_the_end": {"neighbours": {"N": {"count": 2, "shortest_Å": 1.87, "mean_Å": 2.08}, "Ta": {"count": 11, "shortest_Å": 2.4, "mean_Å": 3.02}}, "charge_e": 0.54, "volume_Å³": 12.2, "moment_μB": 0.0}, "jump_Å": 2.66, "neighbours_left_behind": 7, "other_atoms_that_moved_over_1_Å": ["Ta 1.1"], "band": [[0.0, 0.0], [0.0, 0.34], [0.2, 0.2], [0.6, 0.71], [1.0, 1.45], [1.6, 2.11], [1.8, 2.26], [2.1, 2.44], [2.3, 2.42], [2.5, 2.55], [2.7, 2.48]], "other_bands'_tops_eV": ["3.34", "3.44", "3.44", "2.86 (unfinished)", "3.33 (unfinished)"], "moved_with_spin": true, "rise_in_the_cell's_pressure_from_start_to_top_GPa": 0.46}}, {"cell": 1, "barrier_eV": {"PBEsol": 1.81, "RPBE": 1.85}, "end_over_start_eV": {"PBEsol": 1.7}, "log10_of_the_hop's_rate_per_s": {"100 °C": {"r²SCAN": -11.6, "PBEsol": -11.5, "RPBE": -12.2, "spread": 0.7}, "400 °C": {"r²SCAN": -0.4, "PBEsol": -0.4, "RPBE": -0.7, "spread": 0.3}}, "in_r²SCAN": {"start's_distance_from_the_void_Å": 0.5, "at_the_start": {"neighbours": {"Ta": {"count": 12, "shortest_Å": 2.53, "mean_Å": 2.92}}, "charge_e": 0.16, "volume_Å³": 12.6, "moment_μB": 0.0}, "host_atoms_displaced_over_1_Å_at_the_start": {"Ta": 2}, "rise_in_the_cell's_pressure_on_insertion_GPa": 1.29, "estimated_change_at_a_relaxed_volume_eV": {"solution_energy": -0.03, "barrier": 0.02}, "at_the_top": {"neighbours": {"N": {"count": 1, "shortest_Å": 2.19, "mean_Å": 2.19}, "Ta": {"count": 11, "shortest_Å": 2.43, "mean_Å": 2.93}}, "charge_e": 0.27, "volume_Å³": 12.3, "moment_μB": 0.0}, "moving_most_across_the_top": "the guest", "at_the_end": {"neighbours": {"N": {"count": 1, "shortest_Å": 1.97, "mean_Å": 1.97}, "Ta": {"count": 12, "shortest_Å": 2.45, "mean_Å": 3.01}}, "charge_e": 0.45, "volume_Å³": 12.0, "moment_μB": 0.0}, "jump_Å": 2.43, "neighbours_left_behind": 5, "other_atoms_that_moved_over_1_Å": ["Ta 1.7"], "band": [[0.0, 0.0], [0.2, 0.21], [0.4, 0.45], [0.7, 0.77], [1.0, 1.04], [1.0, 1.07], [1.1, 1.16], [1.3, 1.35], [1.5, 1.56], [1.9, 1.85], [2.4, 1.72]], "other_bands'_tops_eV": ["2.10", "2.09 (unfinished)", "2.64 (unfinished)", "2.65 (unfinished)", "3.43 (unfinished)", "3.53 (unfinished)"], "moved_with_spin": true, "rise_in_the_cell's_pressure_from_start_to_top_GPa": -0.34}}, {"cell": 2, "solution_energy_eV": {"r²SCAN": -0.19, "PBEsol": -0.43, "RPBE": -0.14}, "barrier_eV": {"r²SCAN": 1.92, "PBEsol": 2.19}, "top_over_the_element_eV": {"r²SCAN": 1.74, "PBEsol": 1.76, "RPBE": 1.68}, "end_over_start_eV": {"r²SCAN": 0.32, "PBEsol": 0.64, "RPBE": 0.29}, "log10_of_the_hop's_rate_per_s": {"100 °C": {"r²SCAN": -13.1, "PBEsol": -16.7, "RPBE": -11.8, "spread": 4.9}, "400 °C": {"r²SCAN": -1.3, "PBEsol": -3.2, "RPBE": -0.5, "spread": 2.7}}, "in_r²SCAN": {"start's_distance_from_the_void_Å": 0.5, "at_the_start": {"neighbours": {"N": {"count": 3, "shortest_Å": 1.9, "mean_Å": 1.97}, "Ta": {"count": 10, "shortest_Å": 2.46, "mean_Å": 2.93}}, "charge_e": 0.89, "volume_Å³": 10.2, "moment_μB": 0.0}, "host_atoms_displaced_over_1_Å_at_the_start": {}, "rise_in_the_cell's_pressure_on_insertion_GPa": 1.25, "estimated_change_at_a_relaxed_volume_eV": {"solution_energy": -0.04, "barrier": -0.14}, "at_the_top": {"neighbours": {"N": {"count": 2, "shortest_Å": 1.84, "mean_Å": 1.9}, "Ta": {"count": 11, "shortest_Å": 2.41, "mean_Å": 2.98}}, "charge_e": 0.62, "volume_Å³": 11.3, "moment_μB": 0.0}, "moving_most_across_the_top": "the guest", "at_the_end": {"neighbours": {"N": {"count": 2, "shortest_Å": 2.01, "mean_Å": 2.07}, "Ta": {"count": 12, "shortest_Å": 2.65, "mean_Å": 3.04}}, "charge_e": 0.72, "volume_Å³": 11.9, "moment_μB": 0.0}, "jump_Å": 3.06, "neighbours_left_behind": 7, "other_atoms_that_moved_over_1_Å": ["Ta 2.8", "Ta 2.2"], "band": [[0.0, 0.0], [0.1, 0.4], [0.5, 0.76], [0.9, 1.3], [1.4, 1.83], [1.7, 1.47], [1.9, 1.73], [2.1, 1.65], [2.3, 0.22], [2.5, -0.02], [3.1, 0.19]], "band's_warnings": ["neb_end_point"], "other_bands'_tops_eV": ["2.91 (unfinished)", "3.36 (unfinished)", "4.20 (unfinished)"], "moved_with_spin": false, "rise_in_the_cell's_pressure_from_start_to_top_GPa": 1.54}}, {"cell": 2, "doubts": ["Some of these results are doubtful; see the notes after them."], "solution_energy_eV": {"r²SCAN": -0.88, "PBEsol": -0.77, "RPBE": -0.77}, "barrier_eV": {"r²SCAN": 3.04, "PBEsol": 2.9, "RPBE": 2.85}, "top_over_the_element_eV": {"r²SCAN": 2.16, "PBEsol": 2.13, "RPBE": 2.08}, "end_over_start_eV": {"r²SCAN": 3.01, "PBEsol": 2.79, "RPBE": 2.75}, "log10_of_the_hop's_rate_per_s": {"100 °C": {"r²SCAN": -28.1, "PBEsol": -26.3, "RPBE": -25.6, "spread": 2.5}, "400 °C": {"r²SCAN": -9.6, "PBEsol": -8.6, "RPBE": -8.2, "spread": 1.4}}, "in_r²SCAN": {"start's_distance_from_the_void_Å": 0.3, "at_the_start": {"neighbours": {"Ta": {"count": 11, "shortest_Å": 2.5, "mean_Å": 2.83}}, "charge_e": -0.04, "volume_Å³": 13.1, "moment_μB": 0.0, "atoms_near": "Ta -2.26 -0.70 0.82; Ta 1.95 -0.17 -1.63; Ta -0.83 1.99 1.47; Ta -0.19 -2.32 -1.22; Ta 2.20 1.10 1.23; Ta 0.67 2.60 -0.67; Ta -2.19 1.35 -1.01; Ta 1.73 -1.91 1.04; Ta 0.53 -0.28 2.99; Ta -0.34 0.91 -3.01"}, "host_atoms_displaced_over_1_Å_at_the_start": {}, "rise_in_the_cell's_pressure_on_insertion_GPa": 1.5, "estimated_change_at_a_relaxed_volume_eV": {"solution_energy": -0.05, "barrier": -0.06}, "at_the_top": {"neighbours": {"N": {"count": 1, "shortest_Å": 2.21, "mean_Å": 2.21}, "Ta": {"count": 13, "shortest_Å": 2.39, "mean_Å": 3.12}}, "charge_e": 0.44, "volume_Å³": 13.0, "moment_μB": 0.0}, "moving_most_across_the_top": "the guest", "at_the_end": {"neighbours": {"N": {"count": 1, "shortest_Å": 2.16, "mean_Å": 2.16}, "Ta": {"count": 13, "shortest_Å": 2.68, "mean_Å": 3.07}}, "charge_e": 0.64, "volume_Å³": 13.2, "moment_μB": 0.0}, "jump_Å": 2.49, "neighbours_left_behind": 5, "other_atoms_that_moved_over_1_Å": ["Ta 2.8", "Ta 1.8"], "band": [[0.0, 0.0], [0.3, 0.31], [0.5, 0.88], [0.8, 1.77], [1.1, 2.63], [1.4, 3.06], [1.6, 3.01], [1.8, 2.94], [2.0, 2.98], [2.4, 3.03], [2.5, 2.97]], "band's_warnings": ["neb_end_point"], "other_bands'_tops_eV": ["3.56 (unfinished)", "3.61 (unfinished)", "3.61 (unfinished)", "3.76 (unfinished)", "3.76 (unfinished)"], "moved_with_spin": false, "rise_in_the_cell's_pressure_from_start_to_top_GPa": 0.68}, "notes_on_the_results": {"doubts": ["The end lies under 0.05 eV below the top, on the band or in the single points, so the guest may fall straight back."]}}, {"cell": 3, "barrier_eV": {"RPBE": 1.86}, "end_over_start_eV": {"PBEsol": 1.61, "RPBE": 1.57}, "log10_of_the_hop's_rate_per_s": {"100 °C": {"r²SCAN": -14.7, "PBEsol": -14.8, "RPBE": -12.2, "spread": 2.6}, "400 °C": {"r²SCAN": -2.2, "PBEsol": -2.2, "RPBE": -0.8, "spread": 1.4}}, "in_r²SCAN": {"start's_distance_from_the_void_Å": 0.3, "at_the_start": {"neighbours": {"N": {"count": 1, "shortest_Å": 2.26, "mean_Å": 2.26}, "Ta": {"count": 11, "shortest_Å": 2.5, "mean_Å": 2.87}}, "charge_e": 0.17, "volume_Å³": 12.2, "moment_μB": 0.0}, "host_atoms_displaced_over_1_Å_at_the_start": {}, "rise_in_the_cell's_pressure_on_insertion_GPa": 1.38, "estimated_change_at_a_relaxed_volume_eV": {"solution_energy": -0.04, "barrier": -0.09}, "at_the_top": {"neighbours": {"N": {"count": 1, "shortest_Å": 2.14, "mean_Å": 2.14}, "Ta": {"count": 9, "shortest_Å": 2.42, "mean_Å": 2.77}}, "charge_e": 0.23, "volume_Å³": 12.9, "moment_μB": 0.5, "cell's_moment_μB": 0.7, "moment's_size_in_each_method_μB": {"r²SCAN": 0.5, "PBEsol": 0.0, "RPBE": 0.0}, "atoms_near": "N 1.24 0.75 -1.57; Ta -1.86 -1.15 -1.05; Ta 0.89 -1.50 -1.75; Ta 1.13 1.02 2.01; Ta -0.66 -0.94 2.37; Ta 0.41 2.53 -0.65; Ta 2.78 0.28 -0.23; Ta -2.09 1.41 1.74; Ta -0.32 0.87 -2.96; Ta -0.31 -3.24 0.47"}, "moving_most_across_the_top": "the guest", "at_the_end": {"neighbours": {"N": {"count": 2, "shortest_Å": 1.96, "mean_Å": 2.02}, "Ta": {"count": 11, "shortest_Å": 2.48, "mean_Å": 2.9}}, "charge_e": 0.73, "volume_Å³": 10.8, "moment_μB": 0.0}, "jump_Å": 3.47, "neighbours_left_behind": 7, "other_atoms_that_moved_over_1_Å": ["Ta 1.4", "N 1.3"], "band": [[0.0, 0.0], [0.6, 0.24], [0.6, 0.61], [1.1, 1.65], [1.6, 1.79], [2.1, 1.97], [2.9, 1.74], [3.3, 1.85], [3.5, 1.77], [3.4, 1.67], [3.5, 1.7]], "band's_warnings": ["neb_end_point"], "other_bands'_tops_eV": ["2.40", "2.40", "3.13 (unfinished)", "3.13 (unfinished)", "3.13 (unfinished)"], "moved_with_spin": false, "rise_in_the_cell's_pressure_from_start_to_top_GPa": 1.11}}, {"cell": 3, "took_the_site_of_a_host_atom": "Ta", "solution_energy_eV": {"r²SCAN": -0.04, "PBEsol": 0.18, "RPBE": 0.06}, "barrier_eV": {"PBEsol": 2.07, "RPBE": 2.01}, "top_over_the_element_eV": {"PBEsol": 2.25, "RPBE": 2.07}, "end_over_start_eV": {"PBEsol": -0.7, "RPBE": -0.64}, "log10_of_the_hop's_rate_per_s": {"100 °C": {"r²SCAN": -17.3, "PBEsol": -15.1, "RPBE": -14.2, "spread": 3.1}, "400 °C": {"r²SCAN": -3.6, "PBEsol": -2.4, "RPBE": -1.9, "spread": 1.7}}, "in_r²SCAN": {"start's_distance_from_the_void_Å": 2.3, "at_the_start": {"neighbours": {"N": {"count": 1, "shortest_Å": 2.15, "mean_Å": 2.15}, "Ta": {"count": 13, "shortest_Å": 2.81, "mean_Å": 3.13}}, "charge_e": 0.71, "volume_Å³": 13.5, "moment_μB": 1.4, "cell's_moment_μB": 1.4, "moment's_size_in_each_method_μB": {"r²SCAN": 1.5, "PBEsol": 0.0, "RPBE": 0.0}}, "host_atoms_displaced_over_1_Å_at_the_start": {"N": 3, "Ta": 7}, "rise_in_the_cell's_pressure_on_insertion_GPa": 2.14, "estimated_change_at_a_relaxed_volume_eV": {"solution_energy": -0.1, "barrier": 0.01}, "at_the_top": {"neighbours": {"N": {"count": 2, "shortest_Å": 2.15, "mean_Å": 2.19}, "Ta": {"count": 11, "shortest_Å": 2.42, "mean_Å": 2.99}}, "charge_e": 0.45, "volume_Å³": 12.7, "moment_μB": 0.1, "cell's_moment_μB": 0.1}, "moving_most_across_the_top": "Ta, 2.4 Å from the guest", "at_the_end": {"neighbours": {"N": {"count": 1, "shortest_Å": 2.07, "mean_Å": 2.07}, "Ta": {"count": 11, "shortest_Å": 2.65, "mean_Å": 2.93}}, "charge_e": 0.47, "volume_Å³": 12.7, "moment_μB": 0.0}, "jump_Å": 2.82, "neighbours_left_behind": 9, "other_atoms_that_moved_over_1_Å": ["Ta 2.9", "Ta 2.8"], "band": [[0.0, 0.0], [0.1, 0.67], [0.6, 1.27], [1.2, 2.1], [1.4, 2.21], [1.8, 1.63], [2.1, 1.2], [2.4, 0.93], [2.4, 0.34], [2.7, 0.15], [2.8, -0.63]], "other_bands'_tops_eV": ["2.75 (unfinished)", "3.10 (unfinished)", "3.11 (unfinished)", "3.13 (unfinished)"], "proposed_paths_that_gave_no_band": 1, "moved_with_spin": true, "rise_in_the_cell's_pressure_from_start_to_top_GPa": -0.08}}], "run_times": ["a search for paths on the learned potential PET-MAD-S 1.6 (101 atoms): 2,126 s on 16 vCPUs (Intel Xeon).", "r²SCAN relaxations and elastic bands in our DFT code, for a guest in a void, 21 runs (101 atoms): 56 to 573 s each on one H100.", "searches for saddles and their ends with a learned potential, and not DFT, 9 runs (101 atoms): 14 to 215 s each on one shared H100.", "searches for lower electronic states, and single points in r²SCAN, PBEsol and RPBE, in our DFT code, 7 runs (100 to 101 atoms): 65 to 213 s each on one H100.", "a search for paths on the learned potential PET-MAD-S 1.6, 4 runs (101 atoms): 1,005 to 1,923 s each on 4 vCPUs (AMD EPYC, AMD EPYC 9755).", "r²SCAN relaxation of an element's crystal in our DFT code (1 atoms): 10 s on 8 vCPUs (AMD EPYC).", "PBEsol relaxation of an element's crystal in our DFT code (1 atoms): 8 s on 8 vCPUs (AMD EPYC).", "RPBE relaxation of an element's crystal in our DFT code (1 atoms): 8 s on 8 vCPUs (AMD EPYC).", "searches for lower electronic states, and single points in r²SCAN, PBEsol and RPBE, in our DFT code, 2 runs (100 atoms): 51 to 53 s each on one H200."]}